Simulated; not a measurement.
{"formula": "ScMgPt", "space_group": "Pnma", "property": "electric field gradients and quadrupole couplings", "method": {"name": "r²SCAN", "program": "dft", "known_error": "These runs use's own PAW data, which differ from the ground state's."}, "notes": ["The gradients are for atoms at rest. Vzz is the tensor's principal value of largest size. A coupling is the size of eQVzz/h, for the isotope's tabulated quadrupole moment Q (Stone, IAEA, INDC(NDS)-0833, 2021).", "Spin–orbit coupling is left out, which can move the gradients at and beside Pt. In our tests it moved some heavy elements' by next to nothing, and Bi's in Bi₂Se₃ by over half.", "We haven't compared a gradient at Pt with measurement, so the known error doesn't cover it."], "caution": "Some of these results are doubtful; see the notes after them.", "values": {"sites": {"Sc": {"Vzz_1e21_V_per_m2": 1.47, "asymmetry": 0.21, "isotope": "45Sc", "quadrupole_coupling_size_MHz": 7.81, "highest_NQR_line_MHz": 1.67}, "Mg": {"Vzz_1e21_V_per_m2": -1.16, "asymmetry": 0.23, "isotope": "25Mg", "quadrupole_coupling_size_MHz": 5.57, "highest_NQR_line_MHz": 1.65}, "Pt": {"Vzz_1e21_V_per_m2": 10.6, "asymmetry": 0.77, "Vzz_axis": "at 84° to its shortest bond (to Mg)"}}}, "structure": {"cell": {"a": 6.659, "b": 4.12, "c": 8.285}, "sites": [["Sc", "4c", 0.035, 0.25, 0.1702], ["Mg", "4c", 0.1384, 0.25, 0.5604], ["Pt", "4c", 0.2367, 0.25, 0.8746]], "relaxed_in": "r²SCAN", "starting_structure": "a calculated one from the Alexandria database"}, "ground_state": {"method": "r²SCAN", "program": "dft", "energy_above_hull_meV_per_atom": 0, "magnetic_order": "none"}, "notes_on_the_results": {"notes": ["By Löwdin's projections in the DFT code, Pt's d orbitals hold 9.24 electrons, and dxy + dx²−y² − (dxz + dyz)/2 − dz² is +0.02, with z along the axis of Vzz. These counts move charge from anions to cations, so they compare only between sites with like neighbours, and to about 0.03 electron. A positive imbalance makes Vzz more positive, but uneven p orbitals, which aren't counted, often outweigh it.", "The gradient at Pt is what is left of large parts that cancel.", "At Sc and Mg, a coarser mesh of k-points may change the gradient by up to a quarter, or by 0.04 × 10²¹ V/m² where it is small."]}, "run_times": {"this_property": ["r²SCAN single point with electric field gradients (12 atoms, 840 k-points): 2.3 min on 4 vCPUs (Intel Xeon).", "r²SCAN single point with electric field gradients on a coarser k-mesh as a check (12 atoms, 360 k-points): 70 s on 4 vCPUs (Intel Xeon).", "r²SCAN single point (12 atoms, 360 k-points): 48 s on 4 vCPUs (Intel Xeon).", "Together these used 17 vCPU-minutes."]}}